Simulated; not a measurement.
{"formula": "Sc5Ir4Si10", "space_group": "P4/mbm", "property": "surface energy and work function", "of": {"face": "(2 1 0)", "terminations": ["half a plane of Si, with ScIr (out of ScIr2) at 1.08 Å, Si at 1.23 Å, ScSi at 1.73 Å, ScSi at 1.92 Å, half a plane of Si at 2.15 Å and Si at 2.51 Å beneath it as cut", "half a plane of Si, with Ir (out of ScIr2) at 1.12 Å, Si at 1.23 Å, ScSi at 1.73 Å, ScSi at 1.92 Å, half a plane of Si at 2.14 Å and Si at 2.51 Å beneath it as cut"]}, "method": {"name": "r²SCAN on a slab", "program": "dft", "known_error": "In our r²SCAN tests, work functions were 0.2 eV too low on average and up to 0.7 (37 faces of 16 crystals), and five elements' mean surface energies within 21% of measurement; compounds' are untested."}, "notes": ["The surface stress is rough: in our test on one face of a metal, it went from 0.8 to 1.9 N/m with the mesh and the thickness.", "The cut isn't flat, but goes round some atoms.", "The cut breaks 23.1 Sc–Si (2.77 to 3.24 Å), 7.1 Sc–Ir (3.05 to 3.14 Å), 6.2 Si–Si (2.31 to 2.65 Å), 5.3 Ir–Si (2.35 Å) and 3.5 Sc–Sc (3.65 to 3.67 Å) bonds per nm², for the two new faces together.", "The slab's two sides differ, so its energy and stress are their means, and any pair of numbers is in the order of the terminations.", "The slab is bare and stoichiometric. A learned potential (PET-OMat) chose its cut and starting positions, from which r²SCAN relaxed it, with its middle held. A reconstruction may have been missed, and no other thickness was tried.", "The values leave out spin–orbit coupling."], "values": {"mean_surface_energy_J_per_m2": 1.76, "work_function_eV": [4.52, 4.73], "mean_tensile_surface_stress_averaged_over_directions_N_per_m": 1.4, "outer_atoms_move_out_from_slab_middle_A": [{"Si": -0.21}, {"Si": -0.21}]}, "structure": {"cell": {"a": 12.344, "c": 4.082}, "sites": [["Sc", "2a", 0, 0, 0], ["Sc", "4h", 0.1165, 0.6165, 0.5], ["Sc", "4h", 0.3266, 0.8266, 0.5], ["Ir", "8i", 0.0194, 0.2462, 0], ["Si", "4g", 0.4339, 0.9339, 0], ["Si", "8i", 0.1656, 0.7996, 0], ["Si", "8j", 0.0062, 0.1517, 0.5]], "relaxed_in": "r²SCAN", "starting_structure": "a calculated one from the Materials Project", "slab": {"atoms": 76, "thickness_A": 11.0, "surface_cell": {"a": 4.08, "b": 27.6, "gamma": 90.0}}}, "ground_state": {"method": "r²SCAN", "program": "dft", "energy_above_hull_meV_per_atom": 0, "magnetic_order": "none"}, "notes_on_the_results": {"notes": ["Another cut of this face gives 1.71 J/m², as the mean of its two sides."]}, "run_times": {"this_property": ["The learned potential PET-OMat, first guess at the structure, which DFT may not use (38 atoms): 13 s on 4 vCPUs (AMD EPYC).", "The learned potential PET-OMat, screening and relaxations of candidate slabs, 4 runs: from 90 s (at most 112 atoms, 1 face) to 4.5 min (at most 200 atoms, 5 faces) on 16 vCPUs (AMD EPYC), summing to 12 min.", "r²SCAN relaxation in a fixed cell, 6 runs (cell with vacuum): from 72 s (38 atoms, 27 k-points, 7 steps) to 5.6 min (76 atoms, 27 k-points, 8 steps) on 16 vCPUs (AMD EPYC), summing to 20 min.", "r²SCAN single point, 10 runs: from 38 s (38 atoms, 70 k-points, cell with vacuum) to 3.6 min (76 atoms, 28 k-points, cell with vacuum) on 16 vCPUs (AMD EPYC), summing to 18 min.", "Together these used 14 vCPU-hours.", "These runs were for 6 cuts of its faces together."]}}